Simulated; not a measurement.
{"formula": "SrSeO3", "space_group": "P2_1/m", "property": "Seebeck coefficient against doping and temperature", "of": {"carriers": "electrons"}, "method": {"name": "Boltzmann equation at a constant relaxation time, on r²SCAN's bands with spin–orbit coupling", "program": "The DFT code and BoltzTraP2 26.3.1"}, "notes": ["BoltzTraP2 interpolated the bands from 280 k-points that symmetry leaves distinct, and misses further points near the edges by about 1 meV.", "Each mass is that of one parabolic band with as many electrons and the same conductivity or Seebeck coefficient.", "The values without an axis are for grains of all orientations side by side. In so low a symmetry the axes are the conductivity's principal ones, which are found anew at each doping and temperature.", "While one sign of carrier conducts, the coefficient depends on how the relaxation time changes with energy, and not on its length. The second set of values has scattering in proportion to the density of states, which in doped crystals missed measurements by more, nearly always falling short, and sometimes had the wrong sign.", "Doping only moves the Fermi level in the static crystal's bands, which is crude at 10²¹ per cm³. Phonon drag and polarons are left out, and whether the crystal can be so doped or so heated isn't calculated.", "The remaining notes are on the crystal's structure and ground state.", "The gap in r²SCAN is typically 20 to 30% too narrow, by our tests."], "caution": "Some of these results are doubtful; see the notes after them.", "structure": {"cell": {"a": 4.469, "b": 5.476, "c": 6.55, "beta": 107.23}, "sites": [["Sr", "2e", 0.1563, 0.25, 0.2997], ["Se", "2e", 0.4326, 0.25, 0.8422], ["O", "2e", 0.8275, 0.25, 0.8899], ["O", "4f", 0.3222, 0.0103, 0.6708]], "relaxed_in": "r²SCAN", "starting_structure": "a measured one from the Crystallography Open Database"}, "values": {"net_doping_per_cm3": [1e+18, 1e+19, 1e+20, 1e+21], "seebeck_coefficient_microvolt_per_K": {"300 K": [-624, -427, -239, -93], "600 K": [-724, -526, -330, -148], "900 K": [-770, -572, -374, -182]}, "seebeck_coefficient_with_scattering_by_density_of_states_microvolt_per_K": {"300 K": [-544, -347, -162, -69], "600 K": [-668, -470, -278, -127], "900 K": [-736, -538, -342, -166]}, "seebeck_coefficient_by_axis_microvolt_per_K": {"best conducting": {"300 K": [-627, -430, -241, -89], "600 K": [-718, -520, -324, -137], "900 K": [-756, -558, -360, -165]}, "second": {"300 K": [-618, -421, -232, -99], "600 K": [-734, -536, -341, -168], "900 K": [-793, -595, -398, -210]}, "third": {"300 K": [-629, -432, -245, -93], "600 K": [-723, -524, -328, -138], "900 K": [-759, -560, -362, -166]}}, "conductivity_over_relaxation_time_1e18_per_ohm_m_s": {"300 K": [0.017, 0.17, 1.6, 12], "600 K": [0.013, 0.13, 1.3, 11], "900 K": [0.012, 0.12, 1.1, 11]}, "conductivity_over_relaxation_time_by_axis_1e18_per_ohm_m_s": {"best conducting": {"300 K": [0.025, 0.25, 2.4, 19], "600 K": [0.02, 0.2, 1.9, 17], "900 K": [0.017, 0.17, 1.7, 15]}, "second": {"300 K": [0.017, 0.17, 1.6, 11], "600 K": [0.013, 0.13, 1.3, 12], "900 K": [0.013, 0.13, 1.3, 12]}, "third": {"300 K": [0.0077, 0.076, 0.73, 5.9], "600 K": [0.0062, 0.061, 0.6, 5.3], "900 K": [0.0053, 0.053, 0.52, 4.8]}}, "fermi_level_above_the_conduction_band_bottom_eV": {"300 K": [-0.12, -0.06, 0.0, 0.1], "600 K": [-0.31, -0.19, -0.07, 0.08], "900 K": [-0.52, -0.34, -0.16, 0.05]}, "conductivity_mass_in_electron_masses": {"300 K": [1.7, 1.7, 1.8, 2.3], "600 K": [2.2, 2.2, 2.2, 2.5], "900 K": [2.4, 2.4, 2.5, 2.6]}, "seebeck_mass_in_electron_masses": {"300 K": [2.8, 2.8, 2.9, 3.3], "600 K": [3.0, 3.0, 3.0, 3.0], "900 K": [2.8, 2.8, 2.8, 2.7]}, "highest_power_factor_over_relaxation_time_1e10_W_per_m_K2_s": {"300 K": 12, "600 K": 25, "900 K": 36}, "doping_at_that_power_factor_per_cm3": {"300 K": 4e+20, "600 K": 8e+20, "900 K": 1e+21}, "seebeck_coefficient_at_that_power_factor_microvolt_per_K": {"300 K": -137, "600 K": -162, "900 K": -182}, "gap_of_these_bands_eV": 4.23}, "ground_state": {"method": "r²SCAN", "program": "dft", "energy_above_hull_meV_per_atom": 0, "magnetic_order": "none"}, "notes_on_the_results": {"notes": ["The bands have a gap of 4.23 eV, against a gap of 4.23 eV without spin–orbit coupling.", "Within 0.3 eV of their bottom, the conduction bands have minima at a point near k = (0.5, 0.25, −0.5) (2 valleys). Here k is in the reciprocal axes of the conventional cell. Valleys with a barrier of under 15 meV between them count as one.", "The highest power factor is sought among the dopings of 10¹⁷ to 10²¹ per cm³ that give the coefficient the carriers' own sign, and leave the Fermi level within 0.5 eV of the gap. At 900 K it is still rising at one of those limits."], "on_the_method": {"known_error": "In our only tests with gaps over 1 eV in r²SCAN, on three oxides and TiCoSb, whose gaps reach 2.2 eV, it fell short of all 14 measured coefficients, typically by a third."}}, "run_times": {"this_property": ["r²SCAN+SOC single point with band energies, 3 runs (10 atoms, 60 k-points): from 11 s (bands at 5 k-points) to 29 s (bands at 219 k-points) on 16 vCPUs (AMD EPYC), summing to 58 s.", "BoltzTraP2, band interpolation and Boltzmann transport (10 atoms, 8 bands, 280 irreducible k-points): 9 s on 4 vCPUs (AMD EPYC).", "BoltzTraP2, band interpolation and search for valleys (10 atoms, 8 bands, 280 irreducible k-points): 4 s on 4 vCPUs (AMD EPYC).", "Together these used 16 vCPU-minutes."]}}